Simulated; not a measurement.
{"formula": "GdInI", "space_group": "P-3m1", "property": "relaxed structure and formation energy", "method": {"name": "r²SCAN+rVV10", "program": "dft", "known_error": "On layered crystals in our tests, it missed measured formation enthalpies by 0.08 eV per atom and volumes by 1.9% on average. Its competing phases and elements may have used any of our builds. Put on one zero, their energies agreed within 0.13 meV per atom in nine of ten, but about one magnetic run in fifty ended in another state."}, "notes": ["A learned potential took the relaxation's first steps, and DFT finished it. No distortion of lower symmetry was looked for, except any that an order of spins or orbitals brings, so the crystal may be unstable against one.", "The values with spin–orbit coupling rest on a further run, with no atom moved and the spins started along c. All the others leave it out.", "The hull is built from a list of measured and predicted phases of these elements, in the same method. Most of those were relaxed by a learned potential and then loosely by DFT, which in a few left the potential's cell as it was.", "Our list of phases has no other structure of this formula, so none was compared.", "Its gap is called direct or indirect in the zone of the magnetic cell, which is twice as large as the crystal's primitive cell and folds its bands.", "r²SCAN+rVV10 can choose the wrong magnetic order, or give one to a crystal that really has none."], "caution": "Some of these results are doubtful; see the notes after them.", "values": {"formation_energy_eV_per_atom": -1.027, "energy_above_hull_meV_per_atom": 33, "cohesive_energy_eV_per_atom": 3.82, "band_gap_eV": 0.13, "gap_is_direct": false, "least_direct_gap_eV": 0.37, "density_g_per_cm3": 6.63, "volume_Å3_per_atom": 33.31, "magnetic_order": "antiferromagnetic", "kind_of_order_is_decided_in_this_method": true, "net_moment_μB_per_formula_unit": 0.0, "formation_energy_with_spin_orbit_eV_per_atom": -1.023, "band_gap_with_spin_orbit_eV": 0.1, "dimensions_of_bonding": 2, "is_polar": false, "nearest_neighbours_Å": {"In–In": 2.77, "Gd–In": 3.1, "Gd–I": 3.21}, "neighbours": {"Gd": "3 In at 3.10 Å and 3 I at 3.21 Å", "In": "3 In at 2.77 Å and 3 Gd at 3.10 Å", "I": "3 Gd at 3.21 Å [IGd₃ trigonal pyramid]"}, "lowest_mixture_of_other_formulas": [{"formula": "GdI2", "space_group": "R3m", "share_of_atoms": 0.5, "formation_energy_eV_per_atom": -1.533, "structure_is_from": "Alexandria"}, {"formula": "Gd3In5", "space_group": "Cmcm", "share_of_atoms": 0.333, "formation_energy_eV_per_atom": -0.609, "structure_is_by_analogy": true}, {"formula": "GdIn3", "space_group": "Pm-3m", "share_of_atoms": 0.167, "formation_energy_eV_per_atom": -0.546, "structure_is_from": "the Materials Project"}], "energy_above_that_mixture_meV_per_atom": 33}, "structure": {"cell": {"a": 4.495, "c": 11.423}, "sites": [["Gd", "2c", 0, 0, 0.1898], ["In", "2d", "1/3", "2/3", 0.0421], ["I", "2d", "1/3", "2/3", 0.6453]], "relaxed_in": "r²SCAN+rVV10", "before_relaxation": {"source": "a calculated one, made by putting other elements into a structure from the Materials Project or the Crystallography Open Database and relaxing it with the learned potential PET-OMat", "space_group": "P-3m1", "cell": {"a": 4.563, "c": 12.311}, "sites": [["Gd", "2c", 0, 0, 0.1794], ["In", "2d", "1/3", "2/3", 0.0417], ["I", "2d", "1/3", "2/3", 0.6683]]}}, "notes_on_the_results": {"notes": ["Through its 3 I, Gd shares corners with 6 Gd (Gd–I–Gd 89°). That count leaves out In.", "The strongest bonds, judged by their lengths, form layers, and the shortest contact between those is I–I at 4.21 Å.", "The formation energy is relative to ferromagnetic hcp Gd, fcc In and solid I₂.", "A non-collinear magnetic order, of which none was calculated, is likely to be lower.", "Spin–orbit coupling changes the gap by at most a third, and on average narrows the direct gaps by under a third of the least one, so the bands are taken not to be inverted by it.", "In r²SCAN+rVV10, a gap as narrow as this crystal's is often half the real one, or less."]}, "run_times": {"relaxation_and_ground_state": ["r²SCAN+rVV10 single point, 17 runs (spin-polarised): from 8 s (6 atoms, 192 k-points, light settings) to 52 s (12 atoms, 96 k-points, light settings) on 4 vCPUs, summing to 6.7 min.", "r²SCAN+rVV10 relaxation, 4 runs (6 atoms, spin-polarised): from 24 s (192 k-points, 7 steps) to 90 s (576 k-points, 5 steps) on 4 vCPUs, summing to 3.1 min.", "r²SCAN+rVV10 relaxation (12 atoms, 288 k-points, spin-polarised, 4 steps): 27 s on 16 vCPUs (AMD EPYC).", "r²SCAN+rVV10 single point with band energies (12 atoms, 288 k-points, bands at 86 k-points, spin-polarised): 4 s on one H100 GPU.", "r²SCAN+rVV10 single point with band energies, 2 runs (12 atoms, 288 k-points, spin-polarised): 64 s (bands at 12 k-points) and 70 s (bands at 8 k-points) on 4 vCPUs.", "r²SCAN+rVV10 single point with band energies (12 atoms, 36 k-points, bands at 12 k-points, spin-polarised): 12 s on 16 vCPUs (Intel Xeon).", "r²SCAN+rVV10+SOC single point with band energies (12 atoms, 36 k-points, bands at 12 k-points): 69 min on 4 vCPUs (AMD EPYC 7R43).", "r²SCAN+rVV10+SOC single point with band energies (12 atoms, 36 k-points, with a search for the band edges over many further k-points): 72 s on one H100 GPU.", "Together these used 5.6 vCPU-hours and 76 s of an H100."]}}